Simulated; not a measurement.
{"formula": "La5RuZn2", "space_group": "Pbam", "property": "orbital make-up of the electronic states", "method": {"name": "r²SCAN, with Löwdin's projections of the states", "program": "our DFT code", "known_error": "In our tests on 61 crystals, our DFT code and VASP agreed within 0.05 eV on a centre and 1 point on a share nine times in ten, but another choice of orbitals often changes a share by 10 to 60% of itself, and typically moves a centre by 0.1 eV, or by 0.3 for an early metal's d and 0.7 for a metal's p."}, "notes": ["Our DFT code projects the states on free atoms' orbitals, made orthogonal by Löwdin's method, and our own script averages over energy, so counts and shares are approximate.", "A shell's centre is the mean energy of the middle 80% of its filled states, over all its element's atoms, and its marks are the means around their 10% and 90% points. Its count includes its share of the bonds, so a formally empty shell has one too.", "In our tests against measurement (in arXiv:1505.05245 and arXiv:2007.11150), r²SCAN put the d states of Zn and Cd 1.6 to 3.2 eV too high.", "Energies are from the Fermi level, and states are counted down to −12 eV, or −17 for La 5d and Zn 3d. A shell may have gaps between its marks, so its centre is a mean and needn't be a level. Weight in a distant band can pull a mark far out, and the centre too.", "Densities of states are of both spins, and are converged to about 5%, except beside narrow peaks and in dips. Those at the Fermi level are averaged over about 0.1 eV, so beside a steep edge they take in its tail.", "The rest of the states lies in shells that aren't named, such as most elements' outer s, or in no orbital, as between the atoms. Most metals' empty p shells aren't projected on, so their neighbours' counts and shares take in part of that weight.", "The d shell of La is wide enough to take in part of the neighbours' states, so its weight in the filled states and at the Fermi level can be too high.", "The f shell of La is empty in the free atom, so its count is mixed in from other states, and its weight in the filled states and at the Fermi level depends much on the projection."], "structure": {"cell": {"a": 8.138, "b": 11.726, "c": 4.907}, "sites": [["La", "2a", 0, 0, 0], ["La", "4g", 0.1481, 0.3002, 0], ["La", "4h", 0.1786, 0.5849, 0.5], ["Ru", "2c", 0, 0.5, 0], ["Zn", "4h", 0.0647, 0.844, 0.5]], "relaxed_in": "r²SCAN", "starting_structure": "a calculated one from the Alexandria database"}, "values": {"filled_shells": {"La 5d": {"electrons_per_atom": 2.4, "centre_eV": -1.36, "lower_mark_eV": -3.5, "upper_mark_eV": -0.2}, "La 4f": {"electrons_per_atom": 0.2, "centre_eV": -1.25, "lower_mark_eV": -3.0, "upper_mark_eV": -0.1}, "Ru 4d": {"electrons_per_atom": 7.3, "centre_eV": -2.18, "lower_mark_eV": -2.6, "upper_mark_eV": -1.4}, "Zn 3d": {"electrons_per_atom": 9.9, "centre_eV": -7.08, "lower_mark_eV": -7.1, "upper_mark_eV": -7.0}}, "states_at_the_fermi_level_per_eV_per_atom": 1.01, "mean_states_per_eV_per_atom_in_ranges_from_the_fermi_level": {"−1.5 to 0 eV": 0.9, "−0.3 to 0 eV": 1.15, "0 to 0.3 eV": 0.97, "0 to 1.5 eV": 1.13}, "shares_at_the_fermi_level_percent": {"La 5d": 68, "La 4f": 7, "Ru 4d": 4, "the rest": 21}, "states_at_the_fermi_level_per_eV_per_atom_of_its_element": {"La 5d": 1.09, "La 4f": 0.11, "Ru 4d": 0.33, "Zn 3d": 0.014}}, "ground_state": {"method": "r²SCAN", "program": "our DFT code", "energy_above_hull_meV_per_atom": 23, "magnetic_order": "none"}, "notes_on_the_results": {"notes": ["Within 1.5 eV of the Fermi level the density of states, per eV and atom and averaged over about 0.1 eV, is highest (1.58) at the upper end of that range. Within 1.5 eV of the Fermi level it is lowest (0.63) at −1.00 eV."]}, "run_times": {"this_property": ["Our DFT code, r²SCAN single point with density of states (16 atoms, 105 k-points, 672-point k-mesh for the density of states): 74 s on 16 vCPUs (AMD EPYC)."]}}